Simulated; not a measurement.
{"formula": "AgAu5", "space_group": "P-62m", "property": "electric field gradients and quadrupole couplings", "method": {"name": "r²SCAN", "program": "dft", "known_error": "These runs use's own PAW data, which differ from the ground state's."}, "notes": ["The gradients are for atoms at rest. Vzz is the tensor's principal value of largest size. A coupling is the size of eQVzz/h, for the isotope's tabulated quadrupole moment Q (Stone, IAEA, INDC(NDS)-0833, 2021). A site's number counts its element's sites in the structure's order.", "Spin–orbit coupling is left out, which can move the gradients at and beside Au. In our tests it moved some heavy elements' by next to nothing, and Bi's in Bi₂Se₃ by over half."], "caution": "Some of these results are doubtful; see the notes after them.", "structure": {"cell": {"a": 5.014, "c": 4.829}, "sites": [["Ag", "1a", 0, 0, 0], ["Au", "2c", "1/3", "2/3", 0], ["Au", "3g", 0.3336, 0, 0.5]], "relaxed_in": "r²SCAN", "starting_structure": "a calculated one from the Alexandria database"}, "values": {"sites": {"Ag": {"Vzz_1e21_V_per_m2": null}, "Au1": {"Vzz_1e21_V_per_m2": -2.08, "asymmetry": 0.0, "Vzz_axis": "along c", "isotope": "197Au", "quadrupole_coupling_size_MHz": 27.5, "highest_NQR_line_MHz": 13.8}, "Au2": {"Vzz_1e21_V_per_m2": 3.36, "asymmetry": 0.07, "Vzz_axis": "along c", "isotope": "197Au", "quadrupole_coupling_size_MHz": 44.4, "highest_NQR_line_MHz": 22.2}}}, "ground_state": {"method": "r²SCAN", "program": "dft", "energy_above_hull_meV_per_atom": 9, "magnetic_order": "none"}, "notes_on_the_results": {"notes": ["In 10²¹ V/m², Vzz comes out as −0.06 (asymmetry 0.00) at Ag. That isn't given as a value, since it changes much with the k-points.", "At Au2, a coarser mesh of k-points changes the gradient by 6%.", "By Löwdin's projections in the DFT code, Au1's d orbitals hold 9.79 electrons, and dxy + dx²−y² − (dxz + dyz)/2 − dz² is 0.00, with z along the axis of Vzz; Au2's d orbitals hold 9.78 electrons, and dxy + dx²−y² − (dxz + dyz)/2 − dz² is −0.01, with z along the axis of Vzz. These counts move charge from anions to cations, so they compare only between sites with like neighbours, and to about 0.03 electron. A positive imbalance makes Vzz more positive, but uneven p orbitals, which aren't counted, often outweigh it.", "The gradient at Au1 and Au2 is less sure than the known error says. Those of linear gold(I) were 11 to 38% too small, and those of square-planar gold(III) up to 1.9 mm/s off, most of all where the measured one is near zero."]}, "run_times": {"this_property": ["r²SCAN single point with electric field gradients (6 atoms, 4,352 k-points): 46 s on 4 vCPUs (Intel Xeon).", "r²SCAN single point with electric field gradients on a coarser k-mesh as a check (6 atoms, 13×13×13 k-mesh): 31 s on 4 vCPUs (Intel Xeon).", "r²SCAN single point (6 atoms, 10×10×10 k-mesh): 43 s on 4 vCPUs (Intel Xeon).", "Together these used 8.0 vCPU-minutes."]}}